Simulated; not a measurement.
{"formula": "Ca2Pd4SnSb3", "space_group": "P-4m2", "property": "optical response and colour of a metal", "method": {"name": "r²SCAN", "program": "dft", "known_error": "In our tests on 21 metals, its reflectance near 633 nm missed the measured one by 4 percentage points in the median, but by 19 to 28 in copper, TiN and AuAl₂, and in an earlier test by 38 in VN."}, "notes": ["The spectrum is that of independent particles, without local fields or spin–orbit coupling. The free electrons' damping isn't calculated, but taken as 0.1 eV. The transitions between bands are smeared by 0.1 eV, and their lifetimes, which would smooth peaks and dips, are left out.", "A reflectance is a flat surface's at normal incidence, and the colour is that of its mirror reflection in daylight. They and ε are means over polarisations. The film is free-standing and has that mean ε, and the sunlight is AM1.5G. The sphere is far smaller than the wavelength, and a value for a range is a mean over photon energy. The dip is the lowest clear local minimum from 390 to 750 nm, and its place is only rough.", "The lowest plasmon is taken as the first energy at which ε₁ rises through zero with an ε₂ under 2, or under 5 if that zero is sharp. The strongest peak of energy loss can lie far higher. Over 8 eV ε₁ often grazes zero, so the plasmon can be many eV wide, and another zero could have counted. Its energy hasn't been tested against measurement."], "values": {"unscreened_plasma_energy_of_free_electrons_eV": 4.83, "least_unscreened_plasma_energy_over_polarisations_eV": 4.55, "polarisation_of_plasmon_and_onset": "none, as they are those of the mean ε", "lowest_plasmon_eV": 13.27, "interband_onset_eV": null, "reflectance_percent": {"450 nm": 27, "550 nm": 52, "633 nm": 62, "650 nm": 64}, "permittivity_at_633_nm": {"ε1": -6.8, "ε2": 7.8}, "dip_in_reflectance": {"wavelength_nm": 470, "reflectance_percent": 25}, "interband_ε2": {"0.5 eV": 60, "0.75 eV": 32, "1 eV": 26, "1.25 eV": 22, "1.5 eV": 15, "2 eV": 7.3, "3 eV": 7.5, "5 eV": 6.8}, "plasmonic_quality_−ε1/ε2_at_633_nm": 0.87, "colour_CIELAB": {"L*": 76, "a*": 4, "b*": 29, "C*": 29}, "sunlight_absorbed_by_an_opaque_piece_percent": 39, "daylight_through_a_10_nm_film_percent": 54, "width_of_hyperbolic_range_eV": 0.0, "absorption_of_a_small_sphere_in_water_um2_per_um3": {"400 to 700 nm": 30, "700 to 1350 nm": 5.8}, "mean_interband_ε2_from_800_to_2500_nm": 29}, "structure": {"cell": {"a": 4.5, "c": 11.063}, "sites": [["Ca", "2g", 0, 0.5, 0.2348], ["Pd", "1a", 0, 0, 0], ["Pd", "1b", 0.5, 0.5, 0], ["Pd", "2g", 0, 0.5, 0.6349], ["Sn", "1c", 0.5, 0.5, 0.5], ["Sb", "1d", 0, 0, 0.5], ["Sb", "2g", 0, 0.5, 0.8693]], "relaxed_in": "r²SCAN", "starting_structure": "a calculated one from the Alexandria database"}, "ground_state": {"method": "r²SCAN", "program": "dft", "energy_above_hull_meV_per_atom": 44, "magnetic_order": "none"}, "notes_on_the_results": {"notes": ["The free electrons' plasma energy is 4.83 eV (5.0 across c and 4.6 along c). The mean ε₁ first rises through zero at 2.51 eV, but with an ε₂ of 4.4 that is too damped to count as a plasmon. With such a loss a zero counts only if its width is under a fifth of its energy, and this one's width is 0.57 eV. The lowest zero that is sharp, or has little loss, is the plasmon at 13.27 eV. By axis, the lowest plasmons are: none under 8 eV (a zero at 2.47 eV is too damped) across c and 2.58 eV along c.", "Up to 8 eV, the mean ε₂ of the transitions between bands has a local peak of 9.2 at 3.3 eV. It is already over 1 at 0.3 eV, the lowest energy that is looked at, so no onset is given. A clear window, in which it stays under 1 just above the plasmon, is looked for only where the plasmon lies under 5 eV.", "At 633 nm, depending on the polarisation, it reflects 61% across c and 64% along c, a contrast of 2 points by the unrounded values.", "Between 0.5 and 5 eV, a small sphere of it in water absorbs with its most prominent peak at 2.36 eV, where its cross-section for each volume is 49 μm² per μm³ and ε is −3.5 + 4.6i for the polarisation that absorbs most. The sphere's plasmon needs ε₁ near −3.5 and a small ε₂.", "From 5.97 eV to 6.85 eV, ε₁ is negative for one polarisation and positive for another, and that is the widest of several such stretches. But to count as hyperbolic it has to be larger in size than ε₂ in both, and no such range is 0.05 eV wide. Within that stretch it comes nearest at 6.24 eV, where ε is −0.76 + 5.1i across c and 0.69 + 4.4i along c."]}, "run_times": {"this_property": ["r²SCAN single point with independent-particle optics (10 atoms, 256 k-points, 128-point k-mesh for the optics, 172 bands, k·p interpolation between the k-points): 2.3 min on 4 vCPUs (AMD EPYC)."]}}